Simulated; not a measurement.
{"material": "amorphous SiO₂/largely crystalline HfO₂ with an oxide layer of 75% Ga and 25% Y", "family": "dipole layers between amorphous silica and largely crystalline hafnia", "design": {"dopant": "Ga", "codopant": "Y", "share": 25}, "added_cations_1e14_per_cm2": {"Ga": 5.44, "Y": 1.81}, "method": "Learned potentials made this structure. NEP89 quenched the two films, and PET-MAD relaxed them, and then, with every mass set to 25 u, melted the middle of the stack at 5000 K, held it at 3200 K for 4.5 ps, cooled it to 1400 K in 9 ps and then to 100 K, and relaxed it. r²SCAN at 500 eV (PAW, Γ point, dipole correction) then relaxed it for up to 12 steps, towards 0.12 eV/Å. Atoms tagged 0 stayed where the potentials put them, and those tagged 2 moved as one body. The undoped stacks' and crystalline oxides' values were calculated beforehand in the DFT code, with the same PAW files. A threshold shift is the vacuum step of a blank, which is the same stack with a layer of HfO₂, less this stack's.", "check_against_measurements": "This method missed its check: for six elements, differences between mean shifts were 0.32 V off, where 0.25 was allowed and predicting no change gives 0.44. That supports a large change's direction, and not its size. The other quantities are unchecked. No measured shift was compared for Ga. Measured with Y alone, in other stacks: −0.14 V for 0.1 nm of its oxide, and −0.22 V for 0.7 nm (Zheng et al., IEEE Transactions on Electron Devices, 2022).", "limits": "There is no silicon channel, gate metal or fixed charge, and the layer was put at the interface by hand. The potentials have no explicit long-range electrostatics. PET-MAD's energies favour large dipoles more than r²SCAN's do, so it probably exaggerates differences between layers. The slab's free faces can set its gap. The melt's height is fixed by an assumed volume for each oxide, which the added thickness mostly repeats.", "note": "This is one small glass. Its step scatters from glass to glass by 0.6 to 1.2 V, depending on the layer, so only the mean of many is a prediction. A state's shares are as the DFT code divides it among the atoms, and another division would give other shares.", "zero_of_the_shifts": "The blank only adds HfO₂ to HfO₂, which should shift nothing, yet its vacuum step lies 0.26 ± 0.05 V from that of the stack with no layer, for an unknown cause. So the zero of these shifts is unsure by about that much, and those from the blank were mostly more negative than the measured ones. This layer's mean shift is negative from the blank and positive from the stack with no layer, so the calculation doesn't show which way it moves a threshold.", "threshold_shift_of_all_cells_V": {"mean": -0.03, "standard_error": 0.063, "cells": 128, "mean_from_the_stack_with_no_layer": 0.234}, "r2SCAN": {"vacuum_step_hafnia_less_silica_eV": -1.837, "slab_gap_eV": 4.07, "highest_filled_state_shares": {"Si": 0.0, "O": 0.93, "Hf": 0.01, "Ga": 0.03, "Y": 0.02}, "lowest_empty_state_shares": {"Si": 0.02, "O": 0.5, "Hf": 0.25, "Ga": 0.21, "Y": 0.01}, "threshold_shift_V": 0.293, "largest_force_left_eV_per_angstrom": 0.272, "dopants": {"Ga": {"effective_coordination_number": 3.89, "oxygen_bond_angstrom": 1.859, "share_of_its_oxygens_on_Si": 0.38, "share_of_its_oxygens_on_Hf": 0.52}, "Y": {"effective_coordination_number": 5.74, "oxygen_bond_angstrom": 2.255, "share_of_its_oxygens_on_Si": 0.23, "share_of_its_oxygens_on_Hf": 0.62}}, "Si_O_Si_bridges": 43, "oxygens_on_one_Si": 10, "O_O_bonds": 0}, "structure_from_the_learned_potentials": {"cell_angstrom": [10.5, 10.5, 29.0], "elements": "Si O Si Si Si O O O O Si O O Si O O O O O Si O O Si O O Si Si O Si O Si O O O O Si O O Si O Si O O O Si Si O Si Si Si O Si O O O Si O O O O O O O O Si O O O O O Si O O Hf O Hf O O O O O O Hf O O O Hf Hf O Hf O O Hf Hf Hf O O Hf O Hf O O Hf Hf Hf O Hf O O O Hf O O Hf Hf Hf O O O O O O Hf O O Hf O O O O O O O O O O Hf O O Hf Hf O O O O Ga Y O O O O Ga Ga O Ga O O Ga Y O O O O Ga O", "tags": "00001001110001000001110011011001110110111000011011000011100110111100100022121212221221212222211121112112212222112212212112211122222111111211111111111111111111111111", "positions_angstrom": [[8.664, 9.329, 6.4], [10.185, 8.838, 6.339], [7.684, 6.596, 6.253], [7.259, 2.282, 8.679], [7.731, 8.75, 11.81], [2.057, 10.131, 6.321], [5.978, 1.662, 7.886], [2.464, 5.814, 11.386], [4.593, 6.38, 12.743], [2.789, 2.364, 9.232], [9.453, 3.037, 5.407], [3.985, 9.291, 7.797], [4.941, 5.082, 6.427], [9.975, 10.058, 9.737], [10.035, 4.465, 7.656], [1.264, 8.725, 8.385], [8.048, 9.364, 7.92], [1.68, 3.224, 8.453], [7.469, 8.053, 8.72], [2.056, 0.869, 12.915], [3.813, 7.422, 10.07], [2.056, 9.72, 12.44], [6.226, 5.941, 5.91], [8.746, 0.332, 5.79], [5.248, 4.315, 9.314], [4.018, 6.265, 11.229], [8.416, 2.32, 7.564], [9.14, 0.608, 10.674], [4.168, 3.141, 9.425], [5.539, 1.998, 6.34], [4.389, 0.881, 6.069], [0.254, 6.083, 12.595], [0.429, 7.567, 10.514], [7.992, 1.448, 9.881], [3.386, 0.126, 7.111], [2.241, 1.936, 10.653], [0.407, 4.994, 10.06], [2.026, 5.938, 6.274], [8.376, 10.24, 11.786], [4.913, 9.867, 11.804], [6.749, 3.703, 9.258], [6.88, 1.986, 5.417], [7.811, 8.13, 5.652], [4.512, 8.522, 9.098], [0.859, 4.606, 8.57], [10.243, 1.516, 11.448], [1.22, 2.007, 11.885], [1.22, 8.806, 6.764], [0.889, 6.125, 11.107], [5.08, 5.209, 10.622], [9.922, 4.499, 6.027], [8.8, 5.603, 5.631], [1.813, 5.718, 7.875], [5.887, 7.891, 8.579], [9.412, 7.009, 16.377], [1.271, 3.401, 12.561], [6.176, 8.949, 12.234], [4.932, 5.23, 8.03], [3.539, 5.602, 5.808], [1.792, 9.727, 10.836], [0.953, 8.934, 13.24], [0.9, 5.006, 5.51], [4.78, 9.746, 10.188], [0.716, 9.022, 9.857], [7.841, 8.108, 10.291], [8.492, 7.869, 12.894], [4.967, 3.49, 6.116], [1.839, 7.519, 6.021], [8.354, 8.211, 16.365], [8.409, 1.913, 5.993], [7.998, 6.759, 7.868], [3.024, 1.074, 8.354], [6.159, 5.283, 22.068], [7.271, 3.534, 21.777], [4.482, 0.009, 19.492], [9.992, 0.031, 21.58], [2.343, 2.194, 16.198], [7.602, 1.784, 23.591], [0.432, 3.69, 17.899], [4.793, 1.781, 23.543], [9.991, 3.526, 21.575], [3.495, 0.031, 23.166], [3.494, 8.606, 19.29], [2.023, 0.03, 21.774], [7.272, 0.036, 21.778], [1.884, 8.904, 18.1], [0.907, 1.78, 22.057], [5.849, 5.125, 19.891], [0.909, 8.781, 22.059], [2.351, 8.782, 23.589], [2.35, 1.783, 23.582], [8.747, 3.531, 23.164], [0.909, 5.28, 22.058], [9.642, 3.483, 19.531], [5.558, 3.088, 17.746], [0.718, 8.885, 19.851], [6.16, 8.785, 22.066], [5.745, 0.199, 17.872], [9.186, 6.924, 19.593], [8.462, 5.072, 19.435], [4.743, 0.034, 21.583], [4.969, 7.0, 19.445], [1.861, 5.272, 18.51], [8.746, 0.033, 23.166], [7.604, 5.282, 23.593], [1.868, 1.784, 18.084], [10.045, 1.782, 23.536], [4.793, 5.282, 23.542], [2.021, 7.031, 21.775], [6.157, 1.784, 22.067], [3.101, 3.743, 17.906], [3.327, 5.377, 19.822], [3.496, 7.03, 23.168], [3.493, 3.531, 23.166], [9.765, 10.499, 19.408], [9.99, 7.03, 21.576], [4.793, 8.78, 23.539], [5.88, 8.892, 19.886], [2.35, 5.281, 23.588], [5.457, 8.571, 16.525], [8.31, 0.163, 17.83], [8.749, 7.031, 23.167], [7.603, 8.787, 23.593], [0.614, 1.84, 19.86], [4.452, 3.572, 19.521], [10.403, 3.636, 14.992], [4.742, 7.031, 21.583], [10.045, 5.279, 23.532], [4.742, 3.531, 21.584], [2.022, 3.533, 21.771], [10.045, 8.776, 23.535], [5.863, 1.781, 19.97], [2.906, 8.829, 16.127], [8.289, 3.177, 17.56], [3.329, 1.817, 19.609], [7.126, 8.936, 17.778], [0.489, 5.321, 19.963], [7.271, 7.034, 21.783], [4.144, 3.043, 16.12], [7.129, 1.699, 18.349], [4.757, 6.22, 17.596], [8.583, 8.842, 19.513], [5.613, 4.5, 15.471], [0.625, 0.101, 17.87], [4.61, 5.178, 14.098], [1.342, 4.786, 14.108], [10.462, 6.972, 15.146], [4.976, 0.914, 12.288], [3.739, 3.376, 14.021], [3.192, 5.802, 15.166], [10.178, 7.66, 13.453], [3.874, 1.574, 13.544], [2.182, 6.935, 17.574], [4.335, 10.05, 16.329], [8.559, 1.771, 19.791], [7.071, 7.045, 18.579], [9.592, 3.903, 16.477], [6.75, 5.111, 17.478], [10.177, 7.045, 17.847], [3.6, 9.264, 12.624], [8.651, 5.55, 16.402], [4.577, 1.111, 15.292], [3.745, 7.167, 16.336], [3.161, 0.123, 17.85]]}, "structure_after_r2SCAN": {"cell_angstrom": [10.5, 10.5, 29.0], "elements": "Si O Si Si Si O O O O Si O O Si O O O O O Si O O Si O O Si Si O Si O Si O O O O Si O O Si O Si O O O Si Si O Si Si Si O Si O O O Si O O O O O O O O Si O O O O O Si O O Hf O Hf O O O O O O Hf O O O Hf Hf O Hf O O Hf Hf Hf O O Hf O Hf O O Hf Hf Hf O Hf O O O Hf O O Hf Hf Hf O O O O O O Hf O O Hf O O O O O O O O O O Hf O O Hf Hf O O O O Ga Y O O O O Ga Ga O Ga O O Ga Y O O O O Ga O", "tags": "00001001110001000001110011011001110110111000011011000011100110111100100022121212221221212222211121112112212222112212212112211122222111111211111111111111111111111111", "positions_angstrom": [[8.664, 9.329, 6.4], [10.185, 8.838, 6.339], [7.684, 6.596, 6.253], [7.259, 2.282, 8.679], [7.664, 8.748, 11.82], [2.057, 10.131, 6.321], [5.978, 1.662, 7.886], [2.424, 5.667, 11.177], [4.359, 6.611, 12.614], [2.804, 2.376, 9.224], [9.453, 3.037, 5.407], [3.985, 9.291, 7.797], [4.941, 5.082, 6.427], [9.894, 9.935, 9.698], [10.035, 4.465, 7.656], [1.264, 8.725, 8.385], [8.048, 9.364, 7.92], [1.68, 3.224, 8.453], [7.469, 8.053, 8.72], [1.911, 0.88, 12.867], [3.706, 7.417, 9.948], [1.974, 9.722, 12.438], [6.226, 5.941, 5.91], [8.746, 0.332, 5.79], [5.259, 4.33, 9.322], [3.916, 6.28, 11.096], [8.416, 2.32, 7.564], [9.071, 0.517, 10.599], [4.182, 3.15, 9.426], [5.539, 1.998, 6.34], [4.389, 0.881, 6.069], [0.28, 6.038, 12.618], [0.418, 7.51, 10.525], [7.907, 1.357, 9.846], [3.386, 0.126, 7.111], [2.276, 1.993, 10.676], [0.301, 4.954, 10.04], [2.026, 5.938, 6.274], [8.375, 10.208, 11.793], [4.847, 9.909, 11.833], [6.757, 3.703, 9.272], [6.88, 1.986, 5.417], [7.811, 8.13, 5.652], [4.512, 8.522, 9.098], [0.859, 4.606, 8.57], [10.2, 1.467, 11.242], [1.114, 1.967, 11.782], [1.22, 8.806, 6.764], [0.848, 6.045, 11.101], [5.075, 5.257, 10.616], [9.922, 4.499, 6.027], [8.8, 5.603, 5.631], [1.813, 5.718, 7.875], [5.887, 7.891, 8.579], [8.878, 7.276, 16.225], [0.979, 3.337, 12.496], [6.13, 9.028, 12.274], [4.932, 5.23, 8.03], [3.539, 5.602, 5.808], [1.712, 9.723, 10.835], [0.901, 8.888, 13.241], [0.9, 5.006, 5.51], [4.741, 9.718, 10.22], [0.676, 8.961, 9.851], [7.778, 8.113, 10.301], [8.415, 7.806, 12.858], [4.967, 3.49, 6.116], [1.839, 7.519, 6.021], [8.059, 8.651, 16.255], [8.409, 1.913, 5.993], [7.998, 6.759, 7.868], [3.024, 1.074, 8.354], [5.402, 5.739, 21.846], [6.513, 3.989, 21.556], [3.775, 0.505, 19.27], [9.234, 0.486, 21.358], [1.619, 2.871, 15.819], [6.844, 2.24, 23.37], [-0.355, 4.156, 17.582], [4.035, 2.236, 23.322], [9.234, 3.982, 21.354], [2.737, 0.486, 22.945], [2.803, 9.113, 19.021], [1.265, 0.485, 21.553], [6.515, 0.491, 21.557], [1.249, 9.437, 17.816], [0.15, 2.236, 21.835], [5.057, 5.621, 19.649], [0.152, 9.236, 21.838], [1.593, 9.237, 23.368], [1.592, 2.239, 23.361], [7.989, 3.986, 22.943], [0.151, 5.735, 21.836], [8.898, 3.927, 19.293], [4.796, 3.552, 17.624], [0.103, 9.42, 19.571], [5.402, 9.24, 21.844], [5.071, 0.626, 17.717], [8.368, 7.315, 19.41], [7.649, 5.454, 19.32], [3.986, 0.489, 21.362], [4.209, 7.509, 19.217], [0.988, 5.773, 18.246], [7.989, 0.488, 22.945], [6.846, 5.737, 23.372], [1.155, 2.283, 17.803], [9.287, 2.237, 23.315], [4.036, 5.738, 23.321], [1.264, 7.486, 21.554], [5.399, 2.239, 21.846], [2.303, 4.231, 17.704], [2.539, 5.94, 19.507], [2.738, 7.485, 22.946], [2.735, 3.986, 22.945], [9.103, 10.96, 19.16], [9.232, 7.485, 21.354], [4.035, 9.236, 23.318], [5.156, 9.327, 19.709], [1.592, 5.736, 23.367], [5.243, 9.173, 16.075], [7.664, 0.668, 17.608], [7.991, 7.486, 22.946], [6.845, 9.242, 23.372], [-0.092, 2.32, 19.568], [3.631, 4.102, 19.314], [9.378, 3.766, 14.665], [3.984, 7.486, 21.362], [9.287, 5.734, 23.311], [3.984, 3.986, 21.363], [1.264, 3.988, 21.55], [9.287, 9.231, 23.314], [5.115, 2.211, 19.777], [2.494, 9.181, 15.931], [7.513, 3.632, 17.39], [2.579, 2.285, 19.351], [6.621, 9.378, 17.458], [-0.26, 5.666, 19.782], [6.514, 7.49, 21.562], [3.554, 3.475, 15.928], [6.409, 2.139, 18.191], [4.098, 6.846, 17.306], [7.968, 9.29, 19.306], [5.038, 4.868, 15.386], [-0.047, 0.59, 17.578], [4.112, 5.414, 13.904], [0.793, 4.4, 14.227], [10.072, 7.074, 15.158], [4.876, 0.977, 12.278], [3.464, 3.599, 13.755], [2.58, 5.871, 14.976], [10.111, 7.61, 13.394], [3.698, 1.79, 13.361], [1.412, 7.43, 17.299], [3.898, 10.412, 16.13], [7.84, 2.209, 19.614], [6.452, 7.516, 18.359], [8.726, 4.267, 16.169], [6.033, 5.572, 17.328], [9.513, 7.112, 17.761], [3.526, 9.323, 12.644], [7.896, 5.96, 16.134], [4.038, 1.536, 15.211], [2.855, 7.372, 16.037], [2.491, 0.645, 17.527]]}, "run_times": ["melt and quench of 2 cells with the learned potential PET-MAD, 64 runs (164 atoms): 2,656 to 9,174 s each on 4 vCPUs (AMD EPYC, Intel Xeon).", "r²SCAN relaxation, 128 runs (164 atoms): 116 to 869 s each on 16 vCPUs (AMD EPYC, Intel Xeon).", "HSE06 single point, 4 runs (164 atoms): 796 to 1,583 s each on 16 vCPUs (Intel Xeon)."]}